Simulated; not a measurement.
{"formula": "GdMo4C4", "space_group": "I4/m", "property": "relaxed structure and formation energy", "method": {"name": "r²SCAN", "program": "dft", "known_error": "On alloys and other crystals with few anions or none in our tests, it missed measured formation enthalpies by 0.05 eV per atom and volumes by 1.5% on average. Its competing phases and elements may have used any of our builds. Put on one zero, their energies agreed within 0.13 meV per atom in nine of ten, but about one magnetic run in fifty ended in another state."}, "notes": ["A learned potential took the relaxation's first steps, and DFT finished it. No distortion of lower symmetry was looked for, except any that an order of spins or orbitals brings, so the crystal may be unstable against one.", "The hull is built from a list of measured and predicted phases of these elements, in the same method. Most of those were relaxed by a learned potential and then loosely by DFT, which in a few left the potential's cell as it was.", "In our tests the cohesive energies of 22 transition metals missed by 0.4 eV per atom on average, and a compound carries its elements' errors in proportion.", "The states at the Fermi level are averaged over about 0.1 eV.", "Our list of phases has no other structure of this formula, so none was compared.", "r²SCAN can choose the wrong magnetic order in a metal."], "caution": "Some of these results are doubtful; see the notes after them.", "values": {"formation_energy_eV_per_atom": -0.259, "energy_above_hull_meV_per_atom": 0, "cohesive_energy_eV_per_atom": 6.59, "band_gap_eV": 0.0, "states_at_fermi_level_per_eV_per_atom": 0.51, "unenhanced_sommerfeld_coefficient_mJ_per_K2_per_mol_of_atoms": 1.21, "density_g_per_cm3": 8.53, "volume_Å3_per_atom": 12.74, "magnetic_order": "antiferromagnetic", "kind_of_order_is_decided_in_this_method": false, "net_moment_μB_per_formula_unit": 0.0, "dimensions_of_bonding": 3, "is_polar": false, "nearest_neighbours_Å": {"Mo–C": 2.04, "Gd–C": 2.68}, "neighbours": {"Gd": "8 C at 2.68 Å, 2 Gd at 3.25 Å and 12 Mo (8 at 3.32 and 4 at 3.46 Å) [GdC₈ cube]", "Mo": "4 C (1 at 2.04, 1 at 2.05 and 2 at 2.11 Å), 8 Mo (2 at 2.84, 4 at 3.11 and 2 at 3.25 Å) and 3 Gd (2 at 3.32 and 1 at 3.46 Å)", "C": "4 Mo (1 at 2.04, 1 at 2.05 and 2 at 2.11 Å) and 2 Gd at 2.68 Å"}, "lowest_mixture_of_other_formulas": [{"formula": "MoC", "space_group": "P-6m2", "share_of_atoms": 0.444, "formation_energy_eV_per_atom": -0.159, "structure_is_from": "the Materials Project"}, {"formula": "Gd2Mo2C3", "space_group": "C2/m", "share_of_atoms": 0.389, "formation_energy_eV_per_atom": -0.376, "structure_is_from": "the Materials Project"}, {"formula": "Mo2C", "space_group": "Pbcn", "share_of_atoms": 0.167, "formation_energy_eV_per_atom": -0.132, "structure_is_from": "the Materials Project"}], "energy_above_that_mixture_meV_per_atom": -20}, "structure": {"cell": {"a": 8.399, "c": 3.251}, "sites": [["Gd", "2a", 0, 0, 0], ["Mo", "8h", 0.1809, 0.37, 0], ["C", "8h", 0.2668, 0.5989, 0]], "relaxed_in": "r²SCAN", "before_relaxation": {"source": "a guess, made by putting other elements into another crystal's structure, and relaxing or resizing it with learned potentials", "space_group": "I4/m", "cell": {"a": 8.359, "c": 3.264}, "sites": [["Gd", "2a", 0, 0, 0], ["Mo", "8h", 0.1792, 0.3731, 0], ["C", "8h", 0.2677, 0.5997, 0]]}}, "notes_on_the_results": {"notes": ["Through its 8 C, Gd shares faces with 2 Gd, edges with 12 Mo, and corners with 8 Mo. Through its 4 C, Mo shares edges with 3 Gd and 2 Mo, and corners with 2 Gd and 8 Mo (Mo–C–Mo 97 to 175°).", "The formation energy is relative to ferromagnetic hcp Gd, bcc Mo and graphite.", "The relaxed crystal is itself among the listed phases, one built by analogy with a form of GdCr₄C₄.", "The magnetic order is undecided, since the lowest states are too close to rank with confidence."]}, "run_times": {"relaxation_and_ground_state": ["The learned potential PET-OMat, first guess at the structure, which DFT may not use (9 atoms): 11 s on 4 vCPUs (AMD EPYC).", "r²SCAN single point, 3 runs (9 atoms, spin-polarised): from 13 s (81 k-points) to 18 s (384 k-points, light settings) on 4 vCPUs (Intel Xeon), summing to 48 s.", "r²SCAN single point, 9 runs (spin-polarised): from 8 s (9 atoms, 1,029 k-points) to 2.2 min (36 atoms, 192 k-points, light settings) on 16 vCPUs, summing to 7.2 min.", "r²SCAN relaxation (9 atoms, 375 k-points, spin-polarised, 7 steps): 23 s on 16 vCPUs (Intel Xeon).", "r²SCAN single point with band energies (18 atoms, 540 k-points, bands at 270 k-points, spin-polarised): 59 s on 16 vCPUs (Intel Xeon).", "Together these used 2.4 vCPU-hours."]}}